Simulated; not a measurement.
{"formula": "TaRhIrGa", "space_group": "I-4m2", "property": "Mössbauer parameters", "of": {"nucleus": "193Ir"}, "method": {"name": "r²SCAN", "program": "dft", "known_error": "These runs use's own PAW data, which differ from the ground state's."}, "notes": ["Spin–orbit coupling is left out, which can move the gradients at and beside Ta and Ir. In our tests it moved some heavy elements' by next to nothing, and Bi's in Bi₂Se₃ by over half.", "The line was fitted to shifts from −2.26 to +0.26 mm/s, so one outside that range may be further off."], "structure": {"cell": {"a": 4.016, "c": 7.352}, "sites": [["Ta", "2a", 0, 0, 0], ["Rh", "2c", 0, 0.5, 0.25], ["Ir", "2d", 0, 0.5, 0.75], ["Ga", "2b", 0, 0, 0.5]], "relaxed_in": "r²SCAN", "starting_structure": "a calculated one from the Alexandria database"}, "values": {"sites": {"Ir": {"isomer_shift_mm_per_s": 0.28, "quadrupole_splitting_mm_per_s": -0.78, "Vzz_1e21_V_per_m2": -5.07, "asymmetry": 0, "Vzz_axis": "along c"}}}, "ground_state": {"method": "r²SCAN", "program": "dft", "energy_above_hull_meV_per_atom": 0, "magnetic_order": "none"}, "notes_on_the_results": {"notes": ["The parameters are for atoms at rest. Velocities are for the γ ray of 73 keV. The splitting has the sign of eQVzz, for the ground level's tabulated quadrupole moment Q of +751 mb (Stone, IAEA, INDC(NDS)-0833, 2021).", "By Löwdin's projections in the DFT code, Ir's d orbitals hold 7.98 electrons, and dxy + dx²−y² − (dxz + dyz)/2 − dz² is −0.05, with z along the axis of Vzz. These counts move charge from anions to cations, so they compare only between sites with like neighbours, and to about 0.03 electron. A positive imbalance makes Vzz more positive, but uneven p orbitals, which aren't counted, often outweigh it.", "The isomer shift is against Ir metal, from the density at the nucleus by a straight line that is fitted to the measured shifts of 7 sites. So few sites make the known error itself unsure, and five of them are complex ions, which we calculated in salts of our own choice."]}, "run_times": {"this_property": ["r²SCAN single point with electric field gradients (4 atoms, 18,000 k-points): 4.4 min on 4 vCPUs (Intel Xeon).", "r²SCAN single point with electric field gradients on a coarser k-mesh as a check (4 atoms, 6,400 k-points): 33 s on 4 vCPUs (Intel Xeon).", "r²SCAN single point (4 atoms, 3,456 k-points): 27 s on 4 vCPUs (AMD EPYC).", "Together these used 21 vCPU-minutes."]}}